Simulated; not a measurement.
{"formula": "C16H13NO2", "space_group": "P-1", "property": "band gap", "method": {"name": "HSE06, without phonons or spin–orbit coupling, but for the values that name the coupling", "program": "dft", "known_error": "In our tests on crystals of molecules or rare-gas atoms, HSE06's gap was 2 to 4.6 eV narrower than our G₀W₀'s and 3.8 narrower than one measured band gap, though 0.3 above one edge of absorption."}, "notes": ["Coordinates of k are in the reciprocal axes of the conventional cell."], "values": {"band_gap_eV": 4.38, "gap_type": "indirect", "valence_top_at": "zone-boundary point k = (0, 0, 0.5)", "conduction_bottom_at": "zone-boundary point k = (0.5, 0, −0.5)", "least_direct_gap_eV": 4.51, "least_direct_gap_at": "zone-boundary point k = (0.5, 0, −0.5)", "band_gap_with_spin_orbit_eV": 4.38}, "structure": {"cell": {"a": 7.781, "b": 7.749, "c": 10.257, "alpha": 74.54, "beta": 88.53, "gamma": 77.63}, "sites": [["C", "2i", 0.0127, 0.2194, 0.3872], ["C", "2i", 0.0336, 0.2771, 0.5025], ["C", "2i", 0.0442, 0.0744, 0.8461], ["C", "2i", 0.1363, 0.8149, 0.1634], ["C", "2i", 0.1497, 0.1089, 0.1877], ["C", "2i", 0.1636, 0.1617, 0.3188], ["C", "2i", 0.17, 0.7774, 0.6604], ["C", "2i", 0.1756, 0.7698, 0.8103], ["C", "2i", 0.1986, 0.2807, 0.5486], ["C", "2i", 0.1935, 0.6393, 0.1488], ["C", "2i", 0.2525, 0.9203, 0.183], ["C", "2i", 0.3291, 0.1646, 0.3662], ["C", "2i", 0.3475, 0.2238, 0.4802], ["C", "2i", 0.3743, 0.5711, 0.1507], ["C", "2i", 0.4322, 0.8542, 0.1825], ["C", "2i", 0.4913, 0.6781, 0.1662], ["H", "2i", 0.0826, 0.6766, 0.4449], ["H", "2i", 0.1017, 0.5588, 0.1331], ["H", "2i", 0.16, 0.6361, 0.8734], ["H", "2i", 0.2107, 0.3268, 0.6381], ["H", "2i", 0.1973, 0.2112, -0.0007], ["H", "2i", 0.2119, 0.9012, 0.6019], ["H", "2i", 0.263, 0.6601, 0.6408], ["H", "2i", 0.2974, 0.7969, 0.8425], ["H", "2i", 0.3682, 0.3741, 0.8365], ["H", "2i", 0.4224, 0.4355, 0.1368], ["H", "2i", 0.4449, 0.1218, 0.3121], ["H", "2i", 0.477, 0.2256, 0.5157], ["H", "2i", 0.4726, 0.0653, 0.8103], ["O", "2i", 0.1833, 0.1187, 0.8646], ["O", "2i", 0.1963, 0.2497, 0.0835], ["N", "2i", 0.0313, 0.908, 0.8339]], "relaxed_in": "r²SCAN+rVV10", "starting_structure": "a measured one from the Crystallography Open Database"}, "ground_state": {"method": "r²SCAN+rVV10", "program": "dft", "energy_above_hull_meV_per_atom": 169, "band_gap_eV": 3.63, "magnetic_order": "none"}, "notes_on_the_results": {"notes": ["Spin–orbit coupling doesn't change the gap in r²SCAN on this structure, and so is taken not to change HSE06's.", "The remaining notes are on the crystal's structure and ground state.", "Its volume ends 7% smaller than in the measured structure from which it began. The calculation leaves out thermal and zero-point expansion."]}, "run_times": {"this_property": ["HSE06 single point with band energies (64 atoms, 12 k-points, bands at 6 k-points): 40 s on 16 vCPUs (Intel Xeon).", "r²SCAN single point, 2 runs (64 atoms): 9 s (18 k-points) and 33 s (75 k-points) on 16 vCPUs (Intel Xeon).", "r²SCAN single point with band energies, 2 runs (64 atoms, 18 k-points): 18 s (bands at 24 k-points) and 26 s (bands at 54 k-points) on 16 vCPUs (Intel Xeon).", "r²SCAN+SOC single point with band energies (64 atoms, 18 k-points, with a search for the band edges over many further k-points): 32 s on 16 vCPUs (Intel Xeon).", "Together these used 42 vCPU-minutes.", "Of these, the runs added for a study of the band edges with spin–orbit coupling (methods run: r²SCAN, r²SCAN+SOC) used 31 vCPU-minutes.", "A calculation may also rest on runs that weren't added for it."]}}